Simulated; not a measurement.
{"material": "amorphous Tm₀.₉Nb₀.₁O₁.₆ on Ge", "family": "amorphous insulators on silicon, germanium and other cubic channels", "design": {"channel": "Ge", "host": "Tm", "guest": "Nb", "share": 0.1, "nitrogen": 0}, "what": "one cell of amorphous Tm₀.₉Nb₀.₁O₁.₆", "formula": "Nb4Tm34O61", "method": "Quenched from the melt with the learned potential PET-MAD, which also gave the vibrations, and relaxed with its cell in r²SCAN (our DFT code). The gap with vibrations is from one snapshot, so its difference from the gap at rest is noisy. A gap is at Γ. It passes over one filled level for every 20 anions, and up to as many empty ones that are spread over fewer than ten atoms. The optical permittivity is from r²SCAN in VASP.", "check_against_measurements": {"summary": "This method failed its check, against internal photoemission from one group on 12 channels and photoemission from seven groups on silicon. Between channels, a change in the insulator's conduction edge over the channel's valence edge was 0.68 eV off (root mean square), where 0.5 was allowed and predicting no change gives 0.70. A change of insulator was 0.69 eV off for electrons, against 0.64, and 0.87 for holes, against 0.92. Without silica, both were about twice as far off as predicting no change. Against internal photoemission, the conduction edges of insulators other than silica lay 0.5 eV too low on silicon, on average, and 0.5 eV too high on germanium. Barriers for holes were 0.7 eV too high on average, and Al₂O₃'s and HfO₂'s on silicon 0.9 to 2.3 eV too high. Nine of the alloy channels weren't compared, SiGe among them. The channel's gap, which the barrier for electrons subtracts, is unchecked, as are the density, the permittivity and the bonds.", "properties": {}}, "known_limit": "Where our DFT code holds a lanthanide's 4f shell in the core, it uses pslibrary's PAW files with an added f projector. That projector was set by agreement with VASP, so a repeat in VASP isn't wholly independent.", "caveats": ["The learned potential treated Tm as Lu. DFT has Tm with its 4f shell in the core, so the edges leave out any 4f levels.", "By our own rule, a cell is partly crystallised if its cations' strongest Bragg peak is over half a perfect crystal's. Glassy ones have 0.15 to 0.4 of it, and some lie between.", "The hybrid's gaps of these glasses can miss those of real films by about 2 eV either way. Silica's is 9.9 eV against a measured 8.9 (Afanas'ev and Stesmans, 2000)."], "quench_ps": 14.4, "partly_crystallised": false, "density_g_cm3": 8.933, "optical_permittivity_zz": 4.043, "gap_ev": {"r2scan": 3.888, "hse06": 4.953, "dielectric_dependent_pbe0": 5.699, "dielectric_dependent_pbe0_with_vibrations": 5.425}, "cations": {"Nb": {"anions_around": 5.75, "median_bond_angstrom": 1.976}, "Tm": {"anions_around": 6.618, "median_bond_angstrom": 2.26}}, "largest_force_left_ev_angstrom": 0.054, "structure_from_learned_potential": {"lattice_angstrom": [[11.018, 0.0, 0.0], [0.0, 11.018, 0.0], [0.0, 0.0, 11.018]], "sites_fractional": [["O", 0.7013, 0.1157, 0.0094], ["Tm", 0.5375, 0.5188, 0.8957], ["Tm", 0.491, 0.8038, 0.6777], ["O", 0.2336, 0.5422, 0.2953], ["O", 0.2122, 0.9489, 0.4889], ["O", 0.3468, 0.4385, 0.8693], ["O", 0.6639, 0.8044, 0.5698], ["Tm", 0.8301, 0.5768, 0.0773], ["O", 0.1861, 0.1722, 0.0802], ["O", 0.6467, 0.8914, 0.069], ["Tm", 0.4138, 0.2446, 0.966], ["O", 0.4428, 0.0662, 0.0244], ["O", 0.8444, 0.5951, 0.628], ["O", 0.9403, 0.9347, 0.4072], ["O", 0.25, 0.2864, 0.6147], ["Tm", 0.3086, 0.2237, 0.2538], ["O", 0.6557, 0.64, 0.0083], ["O", 0.4468, 0.5854, 0.0765], ["Tm", 0.8392, 0.9553, 0.0597], ["O", 0.722, 0.381, 0.4864], ["O", 0.6902, 0.4456, 0.7863], ["Tm", 0.0668, 0.4329, 0.2967], ["O", 0.8525, 0.2381, 0.7476], ["O", 0.1836, 0.6299, 0.9352], ["Tm", 0.5263, 0.4305, 0.1889], ["O", 0.7076, 0.1382, 0.5261], ["O", 0.7245, 0.449, 0.2144], ["O", 0.8919, 0.899, 0.8804], ["Tm", 0.9481, 0.0664, 0.7985], ["Tm", 0.5902, 0.7543, 0.3856], ["Tm", 0.0533, 0.8865, 0.5782], ["Tm", 0.3181, 0.4176, 0.4838], ["O", 0.9694, 0.4611, 0.4738], ["O", 0.8943, 0.6167, 0.8935], ["O", 0.2893, 0.8018, 0.7259], ["O", 0.0306, 0.7337, 0.7058], ["O", 0.4143, 0.7775, 0.4791], ["Tm", 0.7044, 0.268, 0.8797], ["O", 0.3692, 0.0335, 0.245], ["O", 0.9407, 0.1222, 0.9962], ["O", 0.354, 0.3524, 0.1168], ["Tm", 0.8038, 0.7809, 0.7382], ["Nb", 0.0148, 0.5897, 0.5905], ["O", 0.2962, 0.1778, 0.8254], ["Tm", 0.5672, 0.9946, 0.8934], ["Tm", 0.5613, 0.0347, 0.185], ["Tm", 0.2024, 0.3433, 0.7845], ["O", 0.5482, 0.1879, 0.8194], ["Tm", 0.6129, 0.5015, 0.6076], ["Tm", 0.2644, 0.9697, 0.8168], ["O", 0.7803, 0.7361, 0.3411], ["Tm", 0.244, 0.7056, 0.4011], ["O", 0.5946, 0.5694, 0.4246], ["O", 0.0515, 0.7116, 0.4642], ["Tm", 0.2708, 0.6223, 0.7589], ["Tm", 0.5734, 0.2513, 0.4334], ["O", 0.8457, 0.3725, 0.0005], ["O", 0.1118, 0.0379, 0.7009], ["O", 0.9411, 0.5724, 0.2468], ["O", 0.4344, 0.3605, 0.343], ["Tm", 0.2586, 0.5286, 0.0823], ["Tm", 0.7659, 0.2574, 0.1513], ["O", 0.3968, 0.1465, 0.4785], ["Tm", 0.9695, 0.772, 0.2753], ["O", 0.6383, 0.8352, 0.8076], ["Nb", 0.5309, 0.754, 0.0621], ["O", 0.9602, 0.255, 0.2169], ["Tm", 0.3934, 0.9647, 0.4212], ["Tm", 0.173, 0.1454, 0.5032], ["Tm", 0.7891, 0.5384, 0.3761], ["Nb", 0.0445, 0.255, 0.0461], ["Tm", 0.035, 0.7567, 0.9291], ["Tm", 0.4239, 0.1841, 0.6734], ["O", 0.435, 0.8248, 0.9475], ["O", 0.9116, 0.7616, 0.0889], ["O", 0.0673, 0.4831, 0.719], ["O", 0.8736, 0.9452, 0.6469], ["Tm", 0.8992, 0.4446, 0.8218], ["O", 0.8017, 0.075, 0.2424], ["O", 0.482, 0.7875, 0.2194], ["Tm", 0.8467, 0.2614, 0.5582], ["O", 0.4777, 0.6083, 0.7246], ["O", 0.2217, 0.5734, 0.5662], ["O", 0.5878, 0.9628, 0.3714], ["O", 0.5783, 0.3596, 0.0063], ["Nb", 0.9693, 0.0788, 0.3046], ["O", 0.1928, 0.3078, 0.3836], ["O", 0.1428, 0.0951, 0.302], ["O", 0.0477, 0.3017, 0.8808], ["O", 0.0013, 0.9616, 0.1782], ["Tm", 0.2017, 0.9604, 0.1472], ["O", 0.1559, 0.9128, 0.9635], ["O", 0.9808, 0.1618, 0.4673], ["Tm", 0.7541, 0.9569, 0.4846], ["O", 0.0988, 0.4143, 0.102], ["O", 0.5908, 0.2234, 0.2356], ["O", 0.4887, 0.3574, 0.5886], ["O", 0.1734, 0.7975, 0.2476], ["O", 0.4451, 0.9921, 0.72]]}, "structure_after_r2scan": {"lattice_angstrom": [[10.909, 0.0, -0.565], [0.0, 10.788, -0.111], [-0.565, -0.111, 11.231]], "sites_fractional": [["O", 0.6666, 0.1238, 0.018], ["Tm", 0.5365, 0.524, 0.8574], ["Tm", 0.4723, 0.7895, 0.6558], ["O", 0.2295, 0.5534, 0.3051], ["O", 0.2131, 0.9425, 0.4977], ["O", 0.3405, 0.4758, 0.848], ["O", 0.656, 0.8031, 0.5633], ["Tm", 0.8193, 0.5794, 0.0744], ["O", 0.1607, 0.1627, 0.0733], ["O", 0.6442, 0.8736, 0.0597], ["Tm", 0.4573, 0.2217, 0.0136], ["O", 0.4372, 0.0074, 0.992], ["O", 0.8399, 0.5783, 0.6225], ["O", 0.9476, 0.9507, 0.402], ["O", 0.2772, 0.2848, 0.6334], ["Tm", 0.282, 0.252, 0.2479], ["O", 0.6303, 0.6223, 0.0167], ["O", 0.4466, 0.6057, 0.1505], ["Tm", 0.8275, 0.9678, 0.0563], ["O", 0.717, 0.3729, 0.4514], ["O", 0.6997, 0.4446, 0.7761], ["Tm", 0.0655, 0.4371, 0.314], ["O", 0.8746, 0.2571, 0.739], ["O", 0.151, 0.6264, 0.9681], ["Tm", 0.5297, 0.4437, 0.2395], ["O", 0.7416, 0.1334, 0.5154], ["O", 0.7234, 0.4588, 0.2062], ["O", 0.8618, 0.9084, 0.876], ["Tm", 0.938, 0.0662, 0.7842], ["Tm", 0.5748, 0.761, 0.3739], ["Tm", 0.087, 0.8797, 0.6132], ["Tm", 0.3416, 0.4191, 0.5164], ["O", 0.9621, 0.4592, 0.4726], ["O", 0.8665, 0.6317, 0.8884], ["O", 0.2625, 0.8125, 0.7179], ["O", 0.035, 0.7158, 0.7249], ["O", 0.4086, 0.7846, 0.4609], ["Tm", 0.7239, 0.2626, 0.8701], ["O", 0.3688, 0.0723, 0.2183], ["O", 0.9052, 0.1433, 0.9735], ["O", 0.367, 0.362, 0.1145], ["Tm", 0.7924, 0.767, 0.7281], ["Nb", 0.0253, 0.5839, 0.5924], ["O", 0.3484, 0.187, 0.8469], ["Tm", 0.5887, 0.9707, 0.8763], ["Tm", 0.5618, 0.0161, 0.18], ["Tm", 0.2197, 0.3312, 0.7996], ["O", 0.6329, 0.1245, 0.7695], ["Tm", 0.6343, 0.4911, 0.5909], ["Tm", 0.2845, 0.9811, 0.842], ["O", 0.7721, 0.7582, 0.3443], ["Tm", 0.2288, 0.7116, 0.4184], ["O", 0.5928, 0.5699, 0.3981], ["O", 0.0367, 0.7197, 0.4761], ["Tm", 0.2361, 0.6416, 0.8043], ["Tm", 0.5733, 0.211, 0.4282], ["O", 0.8592, 0.3866, 0.005], ["O", 0.1182, 0.0586, 0.7174], ["O", 0.938, 0.5847, 0.2513], ["O", 0.4296, 0.3504, 0.3615], ["Tm", 0.2582, 0.5376, 0.1133], ["Tm", 0.7538, 0.265, 0.1517], ["O", 0.3982, 0.1247, 0.4931], ["Tm", 0.9653, 0.7876, 0.2794], ["O", 0.6209, 0.7902, 0.7981], ["Nb", 0.5135, 0.7409, 0.0609], ["O", 0.9535, 0.2616, 0.2182], ["Tm", 0.3633, 0.9671, 0.3844], ["Tm", 0.1872, 0.1472, 0.5124], ["Tm", 0.7929, 0.5506, 0.3731], ["Nb", 0.0268, 0.2679, 0.0448], ["Tm", 0.0114, 0.7657, 0.9424], ["Tm", 0.4537, 0.1704, 0.6832], ["O", 0.4059, 0.7234, 0.9238], ["O", 0.9008, 0.7706, 0.0918], ["O", 0.0775, 0.4742, 0.7214], ["O", 0.8895, 0.9256, 0.6444], ["Tm", 0.9084, 0.4586, 0.8165], ["O", 0.7956, 0.0767, 0.2339], ["O", 0.4745, 0.8339, 0.2034], ["Tm", 0.8624, 0.2795, 0.548], ["O", 0.481, 0.5838, 0.6647], ["O", 0.2053, 0.5712, 0.5666], ["O", 0.577, 0.9844, 0.3747], ["O", 0.5767, 0.3533, 0.9547], ["Nb", 0.9716, 0.0907, 0.3059], ["O", 0.1994, 0.3191, 0.4061], ["O", 0.1553, 0.0956, 0.3121], ["O", 0.0639, 0.3339, 0.903], ["O", 0.9976, 0.9777, 0.1704], ["Tm", 0.1929, 0.9711, 0.1394], ["O", 0.1508, 0.9113, 0.957], ["O", 0.9946, 0.1839, 0.4584], ["Tm", 0.7678, 0.945, 0.4789], ["O", 0.1255, 0.3933, 0.1426], ["O", 0.58, 0.2306, 0.2199], ["O", 0.5226, 0.3286, 0.5901], ["O", 0.1766, 0.8186, 0.2626], ["O", 0.4417, 0.975, 0.7338]]}, "run_times": ["r²SCAN and HSE06 on the channel's crystal in our DFT code (8 atoms): 44 s on 16 vCPUs (Intel Xeon).", "melt, quench and vibrations of the glass with PET-MAD, 6 runs (99 atoms): 1,556 to 1,687 s each on 4 vCPUs (AMD EPYC).", "r²SCAN relaxation of the glass in our DFT code, 6 runs (99 atoms): 271 to 730 s each on 16 vCPUs (AMD EPYC, Intel Xeon).", "levels of the glass in our DFT code, once with HSE06 and twice with dielectric-dependent PBE0, 6 runs (99 atoms): 265 to 635 s each on 16 vCPUs (AMD EPYC, Intel Xeon).", "melt and quench of the insulator on the channel with PET-MAD, 10 runs (224 atoms): 965 to 1,758 s each on 16 vCPUs (AMD EPYC).", "r²SCAN relaxation of the stack in our DFT code, 10 runs (224 atoms): 332 to 953 s each on 16 vCPUs (AMD EPYC, Intel Xeon)."]}